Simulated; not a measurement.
{"material": "amorphous SiO₂/largely crystalline HfO₂ with an oxide layer of 50% Sm and 50% Ti", "family": "dipole layers between amorphous silica and largely crystalline hafnia", "design": {"dopant": "Ti", "codopant": "Sm", "share": 50}, "added_cations_1e14_per_cm2": {"Sm": 3.63, "Ti": 3.63}, "method": "Learned potentials made this structure. NEP89 quenched the two films, and PET-MAD relaxed them, and then, with every mass set to 25 u, melted the middle of the stack at 5000 K, held it at 3200 K for 4.5 ps, cooled it to 1400 K in 9 ps and then to 100 K, and relaxed it. r²SCAN in our DFT code at 500 eV (PAW, Γ point, dipole correction) then relaxed it for up to 12 steps, towards 0.12 eV/Å. Atoms tagged 0 stayed where the potentials put them, and those tagged 2 moved as one body. The undoped stacks' and crystalline oxides' values were calculated beforehand in our DFT code, with the same PAW files. A threshold shift is the vacuum step of a blank, which is the same stack with a layer of HfO₂, less this stack's. The learned potential is poor for open 4f shells, so it melted Y in place of Sm, and only the DFT relaxation tells the two apart. There Sm is trivalent, with its 4f electrons held in the core, so their levels are left out of the gap.", "check_against_measurements": "This method missed its check: for six elements, differences between mean shifts were 0.32 V off, where 0.25 was allowed and predicting no change gives 0.44. That supports a large change's direction, and not its size. The other quantities are unchecked. No measured shift was compared for Sm. Measured with Ti alone, in other stacks: about +0.25 V for 1 nm of its oxide (Maeng et al., Applied Physics Letters 96, 082905, 2010).", "limits": "There is no silicon channel, gate metal or fixed charge, and the layer was put at the interface by hand. The potentials have no explicit long-range electrostatics. PET-MAD's energies favour large dipoles more than r²SCAN's do, so it probably exaggerates differences between layers. The slab's free faces can set its gap. The melt's height is fixed by an assumed volume for each oxide, which the added thickness mostly repeats.", "note": "This is one small glass. Its step scatters from glass to glass by 0.6 to 1.2 V, depending on the layer, so only the mean of many is a prediction. A state's shares are as our DFT code divides it among the atoms, and another division would give other shares.", "caution": "Some of these results are doubtful; see the notes after them.", "zero_of_the_shifts": "The blank only adds HfO₂ to HfO₂, which should shift nothing, yet its vacuum step lies 0.26 ± 0.05 V from that of the stack with no layer, for an unknown cause. So the zero of these shifts is unsure by about that much, and those from the blank were mostly more negative than the measured ones. This layer's mean shift is negative from the blank and positive from the stack with no layer, so the calculation doesn't show which way it moves a threshold.", "threshold_shift_of_all_cells_V": {"mean": -0.202, "standard_error": 0.065, "cells": 126, "mean_from_the_stack_with_no_layer": 0.062}, "r2SCAN": {"vacuum_step_hafnia_less_silica_eV": -0.076, "slab_gap_eV": 2.747, "highest_filled_state_shares": {"Si": 0.0, "O": 0.94, "Hf": 0.06, "Sm": 0.0, "Ti": 0.0}, "lowest_empty_state_shares": {"Si": 0.0, "O": 0.2, "Hf": 0.03, "Sm": 0.0, "Ti": 0.76}, "threshold_shift_V": -1.085, "largest_force_left_eV_per_angstrom": 0.095, "dopants": {"Sm": {"effective_coordination_number": 5.47, "oxygen_bond_angstrom": 2.34, "share_of_its_oxygens_on_Si": 0.44, "share_of_its_oxygens_on_Hf": 0.44}, "Ti": {"effective_coordination_number": 4.21, "oxygen_bond_angstrom": 1.878, "share_of_its_oxygens_on_Si": 0.22, "share_of_its_oxygens_on_Hf": 0.67}}, "Si_O_Si_bridges": 43, "oxygens_on_one_Si": 11, "O_O_bonds": 0}, "structure_from_the_learned_potentials": {"cell_angstrom": [10.5, 10.5, 30.0], "elements": "Si Si O O Si O Si O Si Si O O O O O O Si O O Si O O Si O O O O O Si O O O O Si O O Si Si O O Si O Si Si O O Si Si O O O O O O Si O O O O O O O Si O O Si O Si Si O O Si O O O O O O Hf O Hf O O O Hf O O O O O O O Hf O O Hf O O O Hf O Hf Hf Hf Hf O Hf O Hf Hf O Hf O O O O O Hf O O Hf Hf O O Hf Hf O O O O O O O O O Hf Hf O O O Hf O Hf Hf O Sm O O Ti O O Sm O Sm Ti O Ti O O O O O O O Sm Ti", "tags": "0101000011100001110111100100111111100110000111000101011000111001111011102221111221112111112212221111212212212112212121122121211112111222112111121111111111111111111111", "positions_angstrom": [[4.026, 0.804, 6.418], [8.056, 2.632, 12.671], [7.85, 9.579, 5.572], [8.115, 6.603, 10.027], [6.425, 9.243, 6.33], [7.815, 1.216, 8.786], [9.622, 6.257, 6.248], [5.628, 2.714, 9.066], [3.902, 8.238, 12.045], [2.619, 2.652, 11.104], [6.175, 4.832, 18.163], [0.784, 2.546, 5.728], [5.471, 4.987, 5.779], [0.204, 5.222, 5.547], [9.85, 6.064, 7.866], [5.374, 7.44, 12.027], [7.21, 2.51, 9.578], [1.826, 9.532, 9.396], [6.724, 6.075, 7.84], [7.216, 5.492, 9.263], [10.471, 4.649, 10.142], [3.622, 3.805, 10.496], [0.124, 4.359, 11.756], [9.876, 7.841, 5.901], [8.093, 5.905, 5.738], [4.177, 9.799, 11.748], [2.8, 4.302, 5.667], [1.184, 4.244, 7.74], [6.854, 7.558, 12.884], [7.414, 2.255, 11.171], [1.467, 6.607, 9.094], [2.158, 1.729, 9.848], [8.492, 1.528, 13.766], [4.734, 4.036, 9.347], [5.763, 5.146, 10.056], [3.598, 0.368, 7.952], [8.024, 10.09, 8.696], [1.486, 8.017, 9.969], [6.639, 8.444, 14.181], [4.524, 2.376, 6.262], [1.084, 0.961, 6.031], [5.212, 10.276, 5.946], [9.383, 9.387, 6.142], [8.821, 7.96, 10.678], [9.268, 3.679, 12.313], [3.487, 1.827, 12.161], [1.238, 4.073, 6.128], [2.177, 0.593, 8.741], [4.113, 4.438, 7.919], [5.432, 0.775, 13.555], [6.049, 7.687, 5.931], [2.7, 7.721, 11.058], [2.629, 0.649, 5.55], [8.245, 9.351, 10.075], [4.044, 0.478, 12.886], [6.734, 9.429, 7.932], [9.28, 9.691, 7.747], [1.032, 0.646, 7.618], [7.872, 3.981, 9.168], [1.333, 3.269, 11.82], [0.435, 5.676, 12.626], [10.432, 10.447, 5.449], [4.257, 4.004, 6.362], [8.198, 8.068, 12.152], [6.867, 3.423, 13.472], [3.081, 1.512, 16.549], [1.892, 5.212, 15.372], [0.467, 5.274, 8.76], [3.016, 9.162, 15.032], [10.448, 8.012, 10.613], [4.437, 8.631, 15.698], [6.55, 6.152, 6.245], [5.402, 9.82, 23.739], [7.867, 8.401, 22.396], [2.852, 9.944, 23.852], [9.948, 6.479, 15.763], [1.294, 6.616, 20.06], [0.082, 1.158, 21.817], [1.94, 6.347, 13.779], [10.375, 9.971, 23.895], [9.703, 1.397, 23.542], [6.895, 3.332, 16.315], [0.07, 8.259, 21.804], [5.263, 5.123, 14.961], [9.47, 4.734, 23.409], [3.901, 6.464, 20.026], [7.129, 6.737, 16.347], [8.902, 8.272, 17.951], [3.875, 3.06, 20.141], [0.102, 4.905, 21.757], [2.963, 6.601, 23.78], [7.892, 4.549, 22.225], [4.955, 1.438, 19.787], [0.467, 3.06, 23.689], [8.336, 6.427, 23.87], [6.623, 10.005, 22.169], [3.97, 10.049, 19.841], [4.422, 2.259, 15.951], [5.354, 4.981, 21.817], [4.943, 4.17, 16.55], [5.431, 1.345, 21.933], [4.994, 8.247, 19.686], [4.106, 8.283, 23.29], [1.796, 3.056, 22.163], [7.586, 10.169, 18.328], [2.619, 8.31, 21.876], [1.508, 10.007, 22.246], [0.96, 8.387, 17.986], [4.158, 1.097, 23.543], [10.357, 1.355, 19.66], [6.555, 6.634, 20.142], [9.529, 8.076, 23.447], [0.276, 6.487, 23.751], [5.33, 8.321, 21.691], [2.697, 4.848, 21.935], [8.769, 1.393, 17.733], [5.684, 1.787, 24.551], [4.962, 4.654, 19.854], [8.771, 4.851, 18.054], [8.554, 3.007, 24.251], [6.832, 6.375, 22.353], [10.294, 4.736, 19.674], [7.942, 0.917, 22.821], [1.06, 3.028, 20.193], [4.226, 4.984, 23.444], [7.664, 6.573, 18.406], [9.754, 3.676, 15.688], [6.276, 8.376, 18.118], [9.15, 10.113, 19.754], [3.383, 3.061, 23.614], [1.227, 9.946, 20.167], [2.754, 10.344, 16.346], [1.795, 2.322, 16.068], [5.455, 6.813, 23.727], [2.636, 1.192, 22.022], [1.59, 6.511, 22.182], [7.573, 3.076, 18.363], [6.494, 10.065, 20.129], [5.915, 4.34, 24.231], [0.992, 5.178, 18.051], [2.424, 9.983, 18.483], [1.684, 8.162, 15.303], [10.235, 8.334, 19.639], [6.744, 2.854, 23.311], [6.399, 3.072, 19.996], [5.282, 4.893, 12.761], [7.041, 10.017, 16.292], [9.128, 3.002, 19.733], [6.221, 8.387, 15.968], [6.276, 1.306, 18.217], [9.988, 9.757, 15.732], [6.636, 1.404, 15.109], [2.949, 10.445, 13.966], [10.328, 1.434, 16.063], [0.387, 4.948, 16.301], [3.659, 5.023, 17.96], [10.484, 8.256, 16.365], [3.261, 8.019, 13.533], [9.215, 6.576, 19.879], [7.144, 6.009, 13.203], [3.262, 5.368, 12.872], [3.437, 1.326, 18.151], [3.395, 8.089, 18.274], [0.814, 0.794, 18.034], [7.853, 5.021, 15.099], [2.612, 6.436, 18.67]]}, "structure_after_r2SCAN": {"cell_angstrom": [10.5, 10.5, 30.0], "elements": "Si Si O O Si O Si O Si Si O O O O O O Si O O Si O O Si O O O O O Si O O O O Si O O Si Si O O Si O Si Si O O Si Si O O O O O O Si O O O O O O O Si O O Si O Si Si O O Si O O O O O O Hf O Hf O O O Hf O O O O O O O Hf O O Hf O O O Hf O Hf Hf Hf Hf O Hf O Hf Hf O Hf O O O O O Hf O O Hf Hf O O Hf Hf O O O O O O O O O Hf Hf O O O Hf O Hf Hf O Sm O O Ti O O Sm O Sm Ti O Ti O O O O O O O Sm Ti", "tags": "0101000011100001110111100100111111100110000111000101011000111001111011102221111221112111112212221111212212212112212121122121211112111222112111121111111111111111111111", "positions_angstrom": [[4.026, 0.804, 6.418], [7.994, 2.583, 12.67], [7.85, 9.579, 5.572], [8.099, 6.61, 10.023], [6.425, 9.243, 6.33], [7.815, 1.216, 8.786], [9.622, 6.257, 6.248], [5.628, 2.714, 9.066], [3.825, 8.235, 11.977], [2.576, 2.69, 11.051], [5.753, 4.936, 18.03], [0.784, 2.546, 5.728], [5.471, 4.987, 5.779], [0.204, 5.222, 5.547], [9.85, 6.064, 7.866], [5.29, 7.45, 11.876], [7.201, 2.5, 9.581], [1.79, 9.552, 9.39], [6.724, 6.075, 7.84], [7.217, 5.492, 9.261], [10.443, 4.643, 10.123], [3.606, 3.835, 10.467], [0.059, 4.338, 11.738], [9.876, 7.841, 5.901], [8.093, 5.905, 5.738], [4.072, 9.8, 11.638], [2.8, 4.302, 5.667], [1.184, 4.244, 7.74], [6.731, 7.543, 12.782], [7.348, 2.215, 11.168], [1.44, 6.617, 9.063], [2.13, 1.78, 9.787], [8.413, 1.456, 13.755], [4.738, 4.035, 9.332], [5.754, 5.148, 10.027], [3.598, 0.368, 7.952], [8.024, 10.09, 8.696], [1.439, 8.025, 9.94], [6.372, 8.415, 14.056], [4.524, 2.376, 6.262], [1.084, 0.961, 6.031], [5.212, 10.276, 5.946], [9.383, 9.387, 6.142], [8.787, 7.968, 10.692], [9.236, 3.579, 12.268], [3.464, 1.868, 12.08], [1.238, 4.073, 6.128], [2.177, 0.593, 8.741], [4.113, 4.438, 7.919], [5.27, 0.721, 13.499], [6.049, 7.687, 5.931], [2.644, 7.709, 10.994], [2.629, 0.649, 5.55], [8.237, 9.363, 10.077], [3.906, 0.463, 12.775], [6.734, 9.429, 7.932], [9.28, 9.691, 7.747], [1.032, 0.646, 7.618], [7.865, 3.976, 9.182], [1.299, 3.279, 11.794], [0.304, 5.651, 12.622], [10.432, 10.447, 5.449], [4.257, 4.004, 6.362], [8.123, 8.089, 12.148], [6.811, 3.379, 13.458], [2.684, 1.659, 16.439], [2.002, 5.136, 15.257], [0.467, 5.274, 8.76], [2.772, 9.247, 14.892], [10.411, 8.01, 10.604], [4.195, 8.902, 15.642], [6.55, 6.152, 6.245], [4.909, 9.839, 23.575], [7.375, 8.42, 22.233], [2.359, 9.963, 23.688], [9.982, 6.264, 15.562], [0.839, 6.61, 19.878], [-0.413, 1.174, 21.643], [1.822, 6.378, 13.748], [9.882, 9.991, 23.732], [9.211, 1.416, 23.379], [6.503, 3.44, 16.227], [-0.416, 8.265, 21.636], [5.019, 5.252, 14.798], [8.978, 4.754, 23.246], [3.44, 6.542, 19.883], [6.872, 6.79, 16.231], [8.648, 8.166, 17.764], [3.422, 3.107, 19.947], [-0.373, 4.889, 21.585], [2.47, 6.62, 23.616], [7.399, 4.568, 22.062], [4.518, 1.486, 19.616], [-0.026, 3.079, 23.525], [7.844, 6.446, 23.706], [6.13, 10.024, 22.006], [3.54, 10.093, 19.686], [4.002, 2.398, 15.806], [4.863, 4.995, 21.647], [4.563, 4.331, 16.358], [4.938, 1.364, 21.77], [4.606, 8.302, 19.52], [3.614, 8.302, 23.127], [1.304, 3.075, 22.0], [7.199, 10.188, 18.203], [2.127, 8.33, 21.713], [1.015, 10.026, 22.082], [0.696, 8.272, 17.854], [3.666, 1.116, 23.379], [9.948, 1.345, 19.485], [6.101, 6.684, 20.016], [9.036, 8.095, 23.284], [-0.216, 6.506, 23.588], [4.834, 8.364, 21.531], [2.204, 4.868, 21.772], [8.356, 1.41, 17.5], [5.191, 1.806, 24.387], [4.493, 4.713, 19.681], [8.343, 4.846, 17.924], [8.061, 3.026, 24.088], [6.34, 6.394, 22.189], [9.866, 4.715, 19.491], [7.45, 0.936, 22.658], [0.619, 3.018, 20.001], [3.733, 5.003, 23.281], [7.272, 6.576, 18.303], [9.562, 3.605, 15.528], [5.962, 8.401, 17.986], [8.745, 10.091, 19.557], [2.89, 3.08, 23.45], [0.808, 9.946, 19.986], [2.281, 10.526, 16.106], [1.392, 2.582, 16.116], [4.962, 6.832, 23.563], [2.144, 1.212, 21.858], [1.097, 6.53, 22.018], [7.152, 3.101, 18.217], [6.054, 10.094, 19.966], [5.422, 4.359, 24.067], [0.618, 5.096, 17.882], [2.033, 9.999, 18.312], [1.526, 8.166, 15.181], [9.86, 8.291, 19.459], [6.251, 2.873, 23.148], [5.929, 3.103, 19.802], [5.141, 4.834, 12.594], [6.88, 9.952, 16.166], [8.691, 2.97, 19.571], [5.964, 8.408, 15.839], [5.876, 1.296, 18.016], [9.694, 9.499, 15.484], [6.383, 1.437, 15.144], [2.705, 10.475, 13.758], [9.974, 1.282, 15.794], [0.475, 4.594, 16.116], [3.264, 5.149, 17.791], [10.217, 8.056, 16.218], [3.185, 8.052, 13.47], [8.782, 6.561, 19.766], [7.04, 5.997, 13.064], [3.101, 5.481, 12.709], [3.05, 1.355, 18.001], [3.094, 8.152, 18.077], [0.411, 0.748, 17.864], [7.78, 5.052, 15.061], [2.199, 6.54, 18.504]]}, "notes_on_the_results": {"known_limit": "Where our DFT code holds a lanthanide's 4f shell in the core, it uses pslibrary's PAW files with an added f projector. That projector was set by agreement with VASP, so a repeat in VASP isn't wholly independent. "}, "run_times": ["melt and quench of 2 cells with the learned potential PET-MAD, 64 runs (166 atoms): 2,433 to 7,972 s each on 4 vCPUs (AMD EPYC, Intel Xeon).", "r²SCAN relaxation in our DFT code, 128 runs (166 atoms): 126 to 1,040 s each on 16 vCPUs (AMD EPYC, Intel Xeon).", "HSE06 single point in our DFT code, 4 runs (166 atoms): 474 to 921 s each on 16 vCPUs (AMD EPYC)."]}